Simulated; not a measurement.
{"material": "amorphous Ta₆₆Nb₂₀Si₇Zr₇ oxide", "family": "amorphous high-κ oxides", "design": {"base": "Ta", "second": "Zr", "second_percent": 7, "third": "Nb", "third_percent": 20, "fourth": "Si", "fourth_percent": 7, "nitrogen": 0}, "nominal_atomic_percent": {"Nb": 5.83, "O": 70.85, "Si": 2.04, "Ta": 19.24, "Zr": 2.04}, "method": "One cell of this glass, which learned potentials quenched from the melt and DFT then relaxed. One cell's values scatter about the glass's. Springs kept the hot anions from pairing. So fast a quench leaves more disorder than a real glass has, and the composition may really crystallise or unmix. VASP then calculated the cells in r²SCAN+rVV10 at one k-point, without spin. A cell counts as relaxed if no force is over 0.15 eV/Å. A learned potential proposes how the ions follow a strain or a field, and directions in which it slides are pinned. That can leave one cell's modulus a fifth too high. The moduli are Voigt's averages, an upper bound. Neighbours are counted within 1.32 times the cation's usual distance to its three nearest anions, and their means are over the cations. The mean bond length averages each kind of bond's median. The formation energy is from the elements' crystals and molecules, whose runs had their own cutoff and k-meshes, with no correction. The electrons' responses are plain r²SCAN's. The spectrum is of independent electrons on a finer mesh, with the empty bands raised by HSE06's shift. Tauc's line is fitted where α is 30,000 to 200,000 per cm, and no gap is given where it ends well below the cells' lowest transitions. The index is at 633 nm, from ε∞ in a finite field, with that spectrum's dispersion.", "check_against_measurements": {"summary": "Against measurements on dense films and bulk glasses of oxides and oxynitrides, this method's mean error, and its root-mean-square error in a change, were: density 1% low and 5% (45 cases); Young's modulus 18% low and 21% (29 cases); index 1% high and 3% (34 cases); dielectric constant κ 3% low and 37% (76 cases); Tauc gap 13% low and 23% (31 cases, and 1 with no value). Over amorphous materials of all sorts, they were 1% high and 2% for 50 bond lengths, and 1% high and 13% for 53 coordination numbers. No formation energy or thermal conductivity was compared.", "properties": {"density": {"bar": "met", "least_change_taken_as_resolved": "12%"}, "Young's modulus": {"bar": "missed, with an error in a change of 21% (23% among films), against a bar of 11% and 64% for predicting no change", "least_change_taken_as_resolved": "26%"}, "refractive index": {"bar": "missed, with an error in a change of 4.1% among films, against a bar of 3.5% and 19% for predicting no change", "least_change_taken_as_resolved": "7%"}, "dielectric constant κ": {"bar": "missed, with an error in a change of 37% (45% among films), against a bar of 15% and 90% for predicting no change", "least_change_taken_as_resolved": "57%"}, "Tauc gap": {"bar": "missed, with an error in a change of 23%, against a bar of 9% and 39% for predicting no change", "least_change_taken_as_resolved": "26%"}, "mean bond length": {"bar": "missed, with an error in a change of 2.7% among films, against a bar of 2% and 22% for predicting no change", "least_change_taken_as_resolved": "4%"}, "mean coordination number": {"bar": "missed, with an error in a change of 13% (15% among films), against a bar of 10% and 69% for predicting no change", "least_change_taken_as_resolved": "17%"}}}, "atoms_in_the_cell": {"Nb": 6, "O": 73, "Si": 2, "Ta": 20, "Zr": 2}, "density_g_per_cm3": 5.972, "youngs_modulus_gpa": 75.357, "mean_coordination": 5.367, "mean_bond_length_angstrom": 1.94, "formation_energy_ev_per_atom": -3.005, "static_dielectric_constant": 15.38, "refractive_index": 2.011, "tauc_gap_ev": 4.532, "bulk_modulus_gpa": 49.774, "shear_modulus_gpa": 30.199, "electronic_dielectric_constant": 3.881, "hse06_gap_between_levels_at_gamma_ev": 4.454, "failures": [], "structure_from_the_learned_potential": {"cubic_cell_side_angstrom": 11.6, "positions_angstrom": {"Nb": [[2.758, 11.356, 0.387], [8.237, 4.231, 0.366], [5.997, 2.91, 6.812], [4.725, 1.037, 9.423], [2.851, 11.314, 4.215], [1.259, 1.921, 10.275]], "O": [[3.212, 4.971, 0.319], [1.142, 3.918, 2.66], [11.471, 5.332, 6.884], [11.564, 8.08, 1.746], [4.613, 8.578, 8.473], [1.09, 3.624, 10.911], [0.243, 0.007, 7.957], [8.798, 5.051, 8.066], [0.145, 0.651, 3.414], [2.5, 0.303, 9.804], [6.03, 4.658, 7.825], [6.412, 10.381, 1.649], [9.713, 10.632, 11.189], [6.169, 7.919, 3.026], [7.403, 0.507, 11.358], [8.416, 3.487, 2.071], [9.086, 10.734, 3.653], [3.912, 2.582, 10.638], [6.642, 10.506, 4.367], [9.738, 0.992, 1.301], [8.71, 9.041, 1.613], [7.463, 3.468, 5.819], [3.912, 4.193, 2.541], [3.045, 10.872, 2.165], [2.702, 7.12, 10.352], [6.261, 3.961, 0.398], [3.928, 0.823, 7.735], [9.522, 4.769, 4.872], [5.86, 8.265, 6.12], [5.535, 6.32, 9.982], [2.494, 1.741, 3.655], [10.942, 2.939, 7.727], [4.624, 0.572, 3.997], [2.825, 7.281, 2.064], [1.728, 2.339, 8.378], [9.714, 7.543, 6.671], [8.934, 0.88, 9.028], [1.782, 4.967, 8.82], [8.99, 2.871, 11.046], [4.818, 5.865, 4.94], [9.571, 5.583, 0.996], [7.418, 7.594, 8.34], [1.623, 1.217, 0.491], [6.311, 2.941, 3.52], [7.52, 9.303, 10.871], [2.301, 5.795, 4.127], [11.571, 6.303, 10.39], [0.903, 3.022, 5.561], [11.14, 1.338, 10.191], [2.706, 4.743, 6.439], [7.312, 5.299, 3.553], [7.898, 5.446, 10.495], [4.491, 1.958, 1.656], [8.176, 10.088, 6.801], [4.6, 2.951, 5.578], [9.685, 0.794, 6.192], [4.835, 9.045, 11.355], [2.651, 9.883, 7.571], [5.82, 11.143, 9.455], [2.01, 0.33, 5.831], [3.087, 7.342, 6.14], [1.72, 9.787, 3.889], [6.565, 1.125, 6.549], [9.838, 8.032, 11.084], [10.326, 2.688, 3.655], [7.579, 6.251, 6.06], [4.534, 0.128, 11.414], [0.944, 5.786, 0.955], [3.946, 10.104, 5.268], [8.26, 1.516, 4.036], [1.822, 9.781, 0.19], [5.88, 2.29, 8.772], [8.013, 8.189, 4.588]], "Si": [[3.258, 5.861, 5.423], [8.962, 9.259, 0.03]], "Ta": [[4.588, 2.397, 3.623], [2.148, 0.039, 7.69], [9.63, 5.657, 6.518], [7.141, 5.789, 8.821], [4.488, 3.467, 0.59], [8.272, 3.529, 3.975], [0.704, 2.526, 3.808], [1.651, 5.481, 10.596], [2.402, 5.402, 2.261], [10.858, 6.817, 0.51], [6.517, 6.659, 4.451], [7.408, 9.43, 3.056], [4.42, 7.756, 10.096], [10.366, 1.191, 7.835], [6.18, 10.546, 11.388], [7.926, 8.288, 6.599], [9.184, 0.853, 10.965], [4.096, 8.817, 6.601], [9.861, 0.77, 3.107], [1.133, 3.954, 7.278]], "Zr": [[1.752, 8.928, 2.092], [7.802, 0.043, 5.505]]}}, "structure_relaxed_by_dft": {"cubic_cell_side_angstrom": 11.579, "positions_angstrom": {"Nb": [[2.823, 11.282, 0.316], [8.242, 4.208, 0.376], [5.94, 2.885, 6.837], [4.823, 1.122, 9.437], [2.861, 11.288, 4.146], [1.296, 1.901, 10.301]], "O": [[3.175, 4.973, 0.344], [1.128, 3.901, 2.636], [11.424, 5.32, 6.87], [11.516, 8.1, 1.691], [4.552, 8.371, 8.447], [1.085, 3.59, 10.947], [0.339, 0.02, 7.885], [8.71, 4.996, 8.065], [0.146, 0.64, 3.406], [2.562, 0.312, 9.788], [5.93, 4.635, 7.85], [6.432, 10.365, 1.63], [9.697, 10.583, 11.141], [6.177, 7.894, 2.993], [7.399, 0.515, 11.278], [8.413, 3.428, 2.07], [9.065, 10.681, 3.646], [3.892, 2.629, 10.607], [6.626, 10.494, 4.348], [9.712, 0.959, 1.297], [8.696, 8.99, 1.583], [7.38, 3.439, 5.831], [3.909, 4.204, 2.547], [3.118, 10.817, 2.103], [2.66, 7.095, 10.367], [6.277, 3.956, 0.411], [3.975, 1.17, 7.748], [9.468, 4.722, 4.886], [5.85, 8.245, 6.094], [5.533, 6.292, 10.098], [2.497, 1.737, 3.601], [10.901, 2.932, 7.705], [4.64, 0.571, 3.977], [2.809, 7.273, 2.048], [1.699, 2.31, 8.376], [9.669, 7.508, 6.705], [8.965, 0.834, 8.985], [1.762, 4.908, 8.832], [9.008, 2.85, 11.024], [4.771, 5.889, 4.94], [9.521, 5.573, 1.054], [7.348, 7.544, 8.332], [1.67, 1.144, 0.505], [6.303, 2.942, 3.516], [7.474, 9.267, 10.831], [2.256, 5.799, 4.127], [11.504, 6.244, 10.368], [0.931, 2.995, 5.556], [11.153, 1.298, 10.181], [2.685, 4.763, 6.454], [7.278, 5.278, 3.554], [7.922, 5.417, 10.49], [4.494, 1.982, 1.65], [8.134, 10.072, 6.828], [4.585, 2.979, 5.538], [9.696, 0.758, 6.154], [4.734, 9.139, 11.309], [2.918, 10.077, 7.577], [5.753, 11.084, 9.389], [2.122, 0.38, 5.794], [3.02, 7.374, 6.127], [1.657, 9.829, 3.817], [6.505, 1.095, 6.56], [9.771, 7.973, 11.003], [10.303, 2.659, 3.673], [7.551, 6.227, 6.044], [4.607, 0.235, 11.407], [0.91, 5.788, 0.965], [3.898, 10.014, 5.157], [8.229, 1.492, 4.044], [1.85, 9.719, 0.124], [6.088, 2.291, 8.87], [7.986, 8.166, 4.594]], "Si": [[3.211, 5.886, 5.428], [8.929, 9.214, 11.571]], "Ta": [[4.563, 2.401, 3.622], [2.246, 0.221, 7.663], [9.549, 5.617, 6.534], [7.059, 5.757, 8.858], [4.491, 3.496, 0.6], [8.219, 3.508, 3.964], [0.699, 2.513, 3.797], [1.62, 5.46, 10.599], [2.375, 5.39, 2.265], [10.797, 6.803, 0.499], [6.482, 6.655, 4.445], [7.408, 9.414, 3.033], [4.385, 7.727, 10.138], [10.394, 1.156, 7.799], [6.173, 10.555, 11.342], [7.899, 8.27, 6.606], [9.207, 0.843, 10.929], [4.094, 8.812, 6.581], [9.839, 0.748, 3.113], [1.099, 3.962, 7.267]], "Zr": [[1.736, 8.92, 2.039], [7.769, 0.037, 5.517]]}}, "run_times": ["melt and quench on the learned potential PET-MAD-S 1.6 (with VASP's single points, to correct its pressure), 6 runs (96 to 103 atoms): 6,066 to 8,705 s each on 4 vCPUs (AMD EPYC).", "r²SCAN+rVV10 relaxation in VASP, 6 runs (96 to 103 atoms): 349 to 2,021 s each on 16 vCPUs (AMD EPYC, Intel Xeon).", "r²SCAN response to a field in VASP, 4 runs (96 to 103 atoms): 1,485 to 3,890 s each on 16 vCPUs (AMD EPYC, Intel Xeon).", "r²SCAN response to a field in VASP (again, by damped steps, as the Born charges had missed their sum rule), 2 runs (103 atoms): 2,934 to 4,761 s each on 16 vCPUs (AMD EPYC).", "r²SCAN+rVV10 force constants in VASP, 4 runs (96 to 103 atoms): 326 to 1,117 s each on 16 vCPUs (AMD EPYC, Intel Xeon).", "r²SCAN+rVV10 elastic constants in VASP, 6 runs (96 to 103 atoms): 534 to 2,437 s each on 16 vCPUs (AMD EPYC, Intel Xeon).", "HSE06 levels in VASP, 4 runs (96 to 103 atoms): 254 to 426 s each on 16 vCPUs (AMD EPYC, Intel Xeon).", "r²SCAN optical spectrum in VASP, 4 runs (96 to 103 atoms): 497 to 1,104 s each on 16 vCPUs (AMD EPYC, Intel Xeon)."]}